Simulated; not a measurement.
{"formula": "HgAs", "space_group": "R-3m", "property": "effective masses", "method": {"name": "r²SCAN+rVV10 without spin–orbit coupling or phonons, as the bare bands' conductivity masses, averaged over each edge's carriers at 300 K", "program": "The DFT code and BoltzTraP2 26.3.1", "known_error": "In our tests against HSE06 with spin–orbit coupling, r²SCAN's mean masses were 8% off for the electrons of 12 semiconductors and 13% off for the holes of nine, which were mostly too light."}, "notes": ["A carrier's mass is the harmonic mean over directions.", "The distance to the next band is the least at one k-point, among the states within 0.1 eV of the edge.", "Spin–orbit coupling on its heavy atoms can change the masses markedly.", "Coordinates of k are in the reciprocal axes of the conventional cell.", "The remaining notes are on the crystal's structure and ground state.", "With spin–orbit coupling a gap in r²SCAN+rVV10 is usually too narrow, so it needn't be nearer the real one than the gap without."], "caution": "The crystal's structure or ground state is in some doubt; see the notes after the results.", "structure": {"cell": {"a": 3.531, "c": 29.965}, "sites": [["Hg", "6c", 0, 0, 0.1217], ["As", "6c", 0, 0, 0.3564]], "relaxed_in": "r²SCAN+rVV10", "starting_structure": "a calculated one from the Alexandria database"}, "values": {"electron_mass_mₑ": 0.19, "electron_masses_by_direction_mₑ": {"in the ab plane": 0.17, "along c": 0.26}, "electron_density_of_states_mass_mₑ": 0.81, "effective_density_of_conduction_states_at_300_K_per_cm3": 1.8e+19, "conduction_bottom_at": "near k = (0.47, 0, 0.86)", "distance_to_the_next_conduction_band_eV": 0.56, "hole_mass_mₑ": 0.22, "hole_masses_by_direction_mₑ": {"in the ab plane": 3.8, "along c": 0.078}, "hole_density_of_states_mass_mₑ": 1.6, "effective_density_of_valence_states_at_300_K_per_cm3": 5e+19, "valence_top_at": "zone-boundary point k = (0, 0, 1.5)", "distance_to_the_next_valence_band_eV": 0.63}, "ground_state": {"method": "r²SCAN+rVV10", "program": "dft", "energy_above_hull_meV_per_atom": 39, "magnetic_order": "none"}, "notes_on_the_results": {"notes": ["The remaining notes are on the crystal's structure and ground state.", "The crystal's relaxation began in space group C2/m with 4 atoms in the primitive cell, and ended within 0.03 Å of the higher symmetry of space group R-3m.", "Started from a learned potential's guess instead, DFT relaxes the crystal into another form, with space group R-3m and 26.46 Å³ per atom, which is 10 meV per atom lower.", "Another structure of this formula, one from Alexandria in space group P-3m1, lies 6 meV per atom below the crystal.", "In r²SCAN+rVV10, a gap as narrow as this crystal's is often half the real one, or less."]}, "run_times": {"this_property": ["r²SCAN+rVV10 single point with band energies, 3 runs (4 atoms, 200 k-points): from 20 s (bands at 250 k-points) to 22 s (bands at 152 k-points) on 4 vCPUs (Intel Xeon), summing to 63 s.", "r²SCAN+rVV10 single point with band energies, 2 runs (4 atoms, 200 k-points, bands at 320 k-points): 5 to 7 s each on 16 vCPUs (Intel Xeon).", "BoltzTraP2, band interpolation and Boltzmann transport (4 atoms, 2 bands, 651 irreducible k-points): 8 s on 4 vCPUs (AMD EPYC).", "Together these used 7.9 vCPU-minutes."]}}